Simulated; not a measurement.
{"formula": "Ba2NiCuSb2", "space_group": "P-6m2", "property": "a calculation that gave no result", "of": {"calculation": "the spins' linear response", "settings": {"transition": "Curie", "functional": "r2SCAN"}}, "method": {"name": "the spins' linear response, for the crystal as relaxed in r²SCAN+rVV10", "program": "dft"}, "caution": "The crystal's structure or ground state is in some doubt; see the notes after the results.", "structure": {"cell": {"a": 4.465, "c": 9.794}, "sites": [["Ba", "2g", 0, 0, 0.2463], ["Ni", "1c", "1/3", "2/3", 0], ["Cu", "1f", "2/3", "1/3", 0.5], ["Sb", "1d", "1/3", "2/3", 0.5], ["Sb", "1e", "2/3", "1/3", 0]], "relaxed_in": "r²SCAN+rVV10", "starting_structure": "a calculated one from the Open Quantum Materials Database"}, "ground_state": {"method": "r²SCAN+rVV10", "program": "dft", "energy_above_hull_meV_per_atom": 65, "magnetic_order": "ferromagnetic", "kind_of_order_is_decided_in_this_method": false}, "notes_on_the_results": {"notes": ["The calculation in r²SCAN gave no ordering temperature. On the response's finer mesh some of its spins lose over half of their moment, which makes it another magnetic state, so there are no values.", "The remaining notes are on the crystal's structure and ground state.", "The magnetic order is undecided, since the lowest states are too close to rank with confidence. DFT often gives a metal weak moments that the real one lacks, so this one's may not be real."]}, "run_times": {"this_calculation": ["r²SCAN single point (6 atoms, 108 k-points, spin-polarised, light settings): 11 s on 4 vCPUs (AMD EPYC).", "r²SCAN single point with exchange couplings (6 atoms, 605 k-points, spin-polarised): 2.3 min on 16 vCPUs (AMD EPYC).", "Together these used 38 vCPU-minutes."]}}